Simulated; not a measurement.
{"series": "Substitutional B at the Lomer edge dislocation in diamond-cubic elements", "what_changes": "the host", "about": "These values are gathered from the members' own records, and the series may have further members that aren't given here. A pair of members is compared in the methods that have both. The methods disagree on it if two put it in opposite orders, each by more than any stated margin, and it's otherwise too close to tell if one is within that margin. Signs are counted likewise. A percentage is null where the mean size is within the margin. Agreement between methods doesn't show that they're right.", "quantities": [{"quantity": "the binding energy at the best place found, with the Fermi level at mid-gap unless a note says otherwise, in eV (positive for attraction)", "methods_and_checks": ["Plane-wave PAW DFT, on periodic arrays of dislocations 1 to 4 nm apart. r²SCAN relaxed the structures, and the other methods are single points. This kind of calculation missed its small check against measurements. In Si, r²SCAN binds neutral O 44% and neutral B 90% more strongly than measured, and neutral Au 53% more weakly, though measurements average over sites. A weaker check of sites, mostly against images of nitride alloys, passed with 9 of 10: in eight cases in GaN, AlN and diamond (four from one experiment) r²SCAN puts the solute on the observed side of the core, as its size alone would, and in GaN it picks the dislocation that gathers more Al, but not the one that gathers more Mg. Binding energies in other hosts, and the charge levels, are unchecked."], "members": [{"member": "diamond", "note": "Its charge is −1 at the core and −1 in the perfect crystal. Its record lists doubts.", "r²SCAN": 1.56, "HSE06": 1.63, "dielectric-dependent r²SCAN hybrid": 1.64}, {"member": "Si", "note": "Its charge is −1 at the core and −1 in the perfect crystal. Its record lists doubts.", "r²SCAN": 0.85, "HSE06": 0.86, "dielectric-dependent r²SCAN hybrid": 0.87}, {"member": "Ge", "note": "Its charge is −1 at the core and −1 in the perfect crystal. Its Fermi level is 12% of the way up the gap. In r²SCAN the clean cell would itself take up charge at that Fermi level, so the neutral line isn't the true reference there. Its record lists other doubts.", "r²SCAN": 0.74, "HSE06": 0.76, "dielectric-dependent r²SCAN hybrid": 0.76}], "agreement": {"margin": 0.03, "all methods": {"on_each_member's_sign": {"agree": 3, "disagree": 0}, "on_each_pair's_order": {"agree": 3, "disagree": 0}}, "HSE06 against r²SCAN": {"on_each_member's_sign": {"agree": 3, "disagree": 0}, "on_each_pair's_order": {"agree": 3, "disagree": 0}, "mean_difference": 0.0333, "mean_absolute_difference_as_percent_of_the_mean_size": 3.2, "mean_absolute_difference_in_changes_between_members_as_percent_of_their_mean_size": 7.3}, "dielectric-dependent r²SCAN hybrid against r²SCAN": {"on_each_member's_sign": {"agree": 3, "disagree": 0}, "on_each_pair's_order": {"agree": 3, "disagree": 0}, "mean_difference": 0.04, "mean_absolute_difference_as_percent_of_the_mean_size": 3.8, "mean_absolute_difference_in_changes_between_members_as_percent_of_their_mean_size": 7.3}}}]}